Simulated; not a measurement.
{"formula": "ZrFeAl3", "space_group": "Pnma", "property": "magnetic moments under pressure", "method": {"name": "r²SCAN, from cells of slightly less and more volume with the shape and atoms relaxed, at 0 K", "program": "dft", "known_error": "In our tests of r²SCAN on three strongly magnetic metals, the net moment's fall with pressure was within 12% of the measured one in two of them, but three times too small in YFe₂, and in 29 crystals whose d ln m/d ln V was 1 or more, another meta-GGA found no magnetic order in half, and typically differed by a factor of two in the rest."}, "notes": ["The remaining notes are on the crystal's structure and ground state.", "r²SCAN puts the magnetic metals Cr, Fe and Co too low in energy beside many of their compounds, so one that has been made can seem unstable, most of all where that element is among its competing phases.", "r²SCAN can give a metal moments that are too large, or that the real one lacks, and can choose the wrong order."], "structure": {"cell": {"a": 8.164, "b": 3.893, "c": 10.323}, "sites": [["Zr", "4c", 0.2027, 0.25, 0.0129], ["Fe", "4c", 0.1319, 0.25, 0.3605], ["Al", "4c", 0.0452, 0.25, 0.5856], ["Al", "4c", 0.3362, 0.25, 0.7204], ["Al", "4c", 0.4095, 0.25, 0.2936]], "relaxed_in": "r²SCAN", "starting_structure": "a guess, made by putting other elements into a known structure and scaling its cell"}, "values": {"log_moment_slope_with_log_volume": 1.53, "hydrostatic_bulk_modulus_GPa": 108}, "ground_state": {"method": "r²SCAN", "program": "dft", "energy_above_hull_meV_per_atom": 144, "magnetic_order": "antiferromagnetic"}, "notes_on_the_results": {"notes": ["With 2% less and more volume (steps of 0.02 in ln V), and the shape and atoms relaxed, in the same magnetic order, the pressure changes by +2.27 and −2.07 GPa, which is a bulk modulus of 108 GPa. Each 1% of volume changes a by 0.37%, b by 0.34% and c by 0.29%.", "The integral of the spin density's size, which is 0.50 μB per atom, changes by −3.07% when squeezed and by +3.04% when stretched, so d ln m/d ln V is 1.53."]}, "run_times": {"this_property": ["r²SCAN relaxation in a fixed cell, 7 runs (40 atoms, 144 k-points, spin-polarised): from 1.9 min (2 steps) to 4.3 min (4 steps) on 16 vCPUs (Intel Xeon), summing to 21 min."]}}